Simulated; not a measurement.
{"formula": "Sc2HfTiN4", "space_group": "P2/m", "property": "orbital make-up of the electronic states", "method": {"name": "r²SCAN, with Löwdin's projections of the states", "program": "our DFT code", "known_error": "In our tests on 61 crystals, our DFT code and VASP agreed within 0.05 eV on a centre and 1 point on a share nine times in ten, but another choice of orbitals often changes a share by 10 to 60% of itself, and typically moves a centre by 0.1 eV, or by 0.3 for an early metal's d and 0.7 for a metal's p."}, "notes": ["Our DFT code projects the states on free atoms' orbitals, made orthogonal by Löwdin's method, and our own script averages over energy, so counts and shares are approximate.", "A shell's centre is the mean energy of the middle 80% of its filled states, over all its element's atoms, and its marks are the means around their 10% and 90% points. Its count includes its share of the bonds, so a formally empty shell has one too.", "What a shell has below the lowest energy that is counted, as in the 2s bands of N, O and F, is left out, so its count can be short.", "Energies are from the Fermi level, and states are counted down to −12 eV. A shell may have gaps between its marks, so its centre is a mean and needn't be a level. Weight in a distant band can pull a mark far out, and the centre too.", "Densities of states are of both spins, and are converged to about 5%, except beside narrow peaks and in dips. Those at the Fermi level are averaged over about 0.1 eV, so beside a steep edge they take in its tail.", "The rest of the states lies in shells that aren't named, such as most elements' outer s, or in no orbital, as between the atoms. Most metals' empty p shells aren't projected on, so their neighbours' counts and shares take in part of that weight.", "The d shell of Sc is wide enough to take in part of the neighbours' states, so its weight in the filled states and at the Fermi level can be too high.", "These states are calculated without spin–orbit coupling, which would split Hf 5d."], "structure": {"cell": {"a": 5.417, "b": 3.136, "c": 5.452, "beta": 109.38}, "sites": [["Sc", "1a", 0, 0, 0], ["Sc", "1e", 0.5, 0.5, 0], ["Hf", "1f", 0, 0.5, 0.5], ["Ti", "1g", 0.5, 0, 0.5], ["N", "2m", 0.2515, 0, 0.7433], ["N", "2n", 0.2571, 0.5, 0.2597]], "relaxed_in": "r²SCAN", "starting_structure": "a calculated one from the Alexandria database"}, "values": {"filled_shells": {"Sc 3d": {"electrons_per_atom": 1.5, "centre_eV": -4.16, "lower_mark_eV": -6.3, "upper_mark_eV": -0.7}, "Hf 5d": {"electrons_per_atom": 2.2, "centre_eV": -4.92, "lower_mark_eV": -6.7, "upper_mark_eV": -1.3}, "Ti 3d": {"electrons_per_atom": 2.4, "centre_eV": -3.71, "lower_mark_eV": -6.1, "upper_mark_eV": -0.3}, "N 2p": {"electrons_per_atom": 4.2, "centre_eV": -4.82, "lower_mark_eV": -6.4, "upper_mark_eV": -3.4}}, "states_at_the_fermi_level_per_eV_per_atom": 0.28, "mean_states_per_eV_per_atom_in_ranges_from_the_fermi_level": {"−1.5 to 0 eV": 0.15, "−0.3 to 0 eV": 0.26, "0 to 0.3 eV": 0.3, "0 to 1.5 eV": 0.39}, "shares_at_the_fermi_level_percent": {"Ti 3d": 45, "Sc 3d": 23, "N 2p": 15, "Hf 5d": 14, "the rest": 2}, "states_at_the_fermi_level_per_eV_per_atom_of_its_element": {"Sc 3d": 0.26, "Hf 5d": 0.31, "Ti 3d": 1.01, "N 2p": 0.084}}, "ground_state": {"method": "r²SCAN", "program": "our DFT code", "energy_above_hull_meV_per_atom": 27, "magnetic_order": "none"}, "notes_on_the_results": {"notes": ["Within 1.5 eV of the Fermi level the density of states, per eV and atom and averaged over about 0.1 eV, is highest (0.47) at +0.95 eV. Within 1.5 eV of the Fermi level it is lowest (0.059) at the lower end of that range."]}, "run_times": {"this_property": ["Our DFT code, r²SCAN single point with density of states (8 atoms, 539 k-points, 3,549-point k-mesh for the density of states): 20 s on 16 vCPUs (AMD EPYC)."]}}